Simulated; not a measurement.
{"material": "amorphous SiO₂/largely crystalline HfO₂ with an oxide layer of 75% V and 25% Ge", "family": "dipole layers between amorphous silica and largely crystalline hafnia", "design": {"dopant": "Ge", "codopant": "V", "share": 75}, "added_cations_1e14_per_cm2": {"Ge": 1.81, "V": 5.44}, "method": "Learned potentials made this structure. NEP89 quenched the two films, and PET-MAD relaxed them, and then, with every mass set to 25 u, melted the middle of the stack at 5000 K, held it at 3200 K for 4.5 ps, cooled it to 1400 K in 9 ps and then to 100 K, and relaxed it. r²SCAN at 500 eV (PAW, Γ point, dipole correction) then relaxed it for up to 12 steps, towards 0.12 eV/Å. Atoms tagged 0 stayed where the potentials put them, and those tagged 2 moved as one body. The undoped stacks' and crystalline oxides' values were calculated beforehand in the DFT code, with the same PAW files. A threshold shift is the vacuum step of a blank, which is the same stack with a layer of HfO₂, less this stack's.", "check_against_measurements": "This method missed its check: for six elements, differences between mean shifts were 0.32 V off, where 0.25 was allowed and predicting no change gives 0.44. That supports a large change's direction, and not its size. The other quantities are unchecked. No measured shift was compared for Ge. No measured shift was compared for V.", "limits": "There is no silicon channel, gate metal or fixed charge, and the layer was put at the interface by hand. The potentials have no explicit long-range electrostatics. PET-MAD's energies favour large dipoles more than r²SCAN's do, so it probably exaggerates differences between layers. The slab's free faces can set its gap. The melt's height is fixed by an assumed volume for each oxide, which the added thickness mostly repeats.", "note": "This is one small glass. Its step scatters from glass to glass by 0.6 to 1.2 V, depending on the layer, so only the mean of many is a prediction. A state's shares are as the DFT code divides it among the atoms, and another division would give other shares.", "zero_of_the_shifts": "The blank only adds HfO₂ to HfO₂, which should shift nothing, yet its vacuum step lies 0.26 ± 0.05 V from that of the stack with no layer, for an unknown cause. So the zero of these shifts is unsure by about that much, and those from the blank were mostly more negative than the measured ones.", "threshold_shift_of_all_cells_V": {"mean": -0.283, "standard_error": 0.065, "cells": 126, "mean_from_the_stack_with_no_layer": -0.012}, "r2SCAN": {"vacuum_step_hafnia_less_silica_eV": -3.135, "slab_gap_eV": 0.573, "highest_filled_state_shares": {"Si": 0.05, "O": 0.95, "Hf": 0.0, "V": 0.0, "Ge": 0.0}, "lowest_empty_state_shares": {"Si": 0.0, "O": 0.25, "Hf": 0.03, "V": 0.72, "Ge": 0.0}, "threshold_shift_V": 1.509, "largest_force_left_eV_per_angstrom": 0.051, "dopants": {"Ge": {"effective_coordination_number": 3.92, "oxygen_bond_angstrom": 1.755, "share_of_its_oxygens_on_Si": 0.12, "share_of_its_oxygens_on_Hf": 0.5}, "V": {"effective_coordination_number": 4.08, "oxygen_bond_angstrom": 1.744, "share_of_its_oxygens_on_Si": 0.08, "share_of_its_oxygens_on_Hf": 0.68}}, "Si_O_Si_bridges": 47, "oxygens_on_one_Si": 3, "O_O_bonds": 0}, "structure_from_the_learned_potentials": {"cell_angstrom": [10.5, 10.5, 30.0], "elements": "Si Si O O Si O O Si O Si Si Si O O O O Si Si O O O O Si O O O O O Si O Si O O O O O Si O Si O Si O O O O O O O O O Si O Si Si Si Si O Si O O O O O Si Si O O O O O O Si O O O O O O Hf O O O O O Hf O O Hf O Hf O O Hf O O O Hf Hf O Hf Hf O O Hf O O O O Hf Hf O Hf Hf Hf O O O O Hf O O O O O O O Hf O Hf Hf O O Hf O O O O Hf Hf Hf O Hf O O V O V O O O O V O Ge V O O Ge O O O O O O V O O O O V O", "tags": "100111101110010111010010101001011010100111000111111010001110000100111010112212212112222221111121121222211212222121211112221111112122212121211122111111111111111111111111111", "positions_angstrom": [[7.304, 4.542, 12.97], [10.06, 7.42, 6.366], [2.42, 7.739, 7.505], [3.815, 8.095, 9.778], [10.348, 0.471, 13.27], [0.681, 3.577, 9.429], [6.284, 5.694, 10.035], [6.4, 3.985, 6.913], [5.477, 10.346, 10.63], [2.35, 1.618, 12.026], [8.441, 2.279, 11.672], [7.18, 6.887, 6.06], [9.618, 8.591, 7.418], [3.877, 1.144, 12.453], [2.889, 2.609, 8.429], [0.508, 9.506, 9.927], [0.673, 3.715, 11.036], [7.593, 4.777, 9.628], [6.654, 5.325, 5.97], [0.34, 5.239, 11.428], [2.307, 5.9, 5.709], [6.117, 7.909, 5.329], [5.086, 5.226, 11.023], [0.992, 3.598, 6.903], [4.2, 4.231, 10.076], [8.722, 7.001, 5.5], [9.708, 7.638, 11.303], [6.251, 1.048, 8.477], [8.091, 9.01, 7.783], [5.785, 4.636, 12.367], [3.432, 8.661, 8.355], [2.119, 0.8, 10.648], [1.292, 1.252, 13.214], [0.709, 1.144, 8.35], [7.784, 3.579, 10.655], [4.889, 4.062, 7.482], [9.447, 6.058, 11.226], [2.571, 5.163, 8.183], [4.986, 8.916, 5.954], [1.811, 7.81, 11.327], [1.523, 0.111, 9.308], [0.283, 9.507, 12.705], [0.806, 8.001, 5.462], [0.138, 6.085, 7.127], [6.625, 2.439, 6.332], [6.063, 10.159, 13.162], [7.66, 1.215, 10.693], [8.35, 5.635, 12.348], [10.011, 2.74, 11.498], [8.872, 5.766, 9.738], [3.399, 7.774, 11.292], [2.778, 10.134, 8.348], [0.443, 8.652, 11.334], [1.266, 2.675, 8.238], [3.678, 4.028, 8.549], [6.469, 0.862, 6.852], [4.107, 6.378, 11.623], [4.787, 10.34, 12.069], [7.785, 3.006, 13.027], [7.447, 4.266, 8.112], [7.717, 10.283, 6.796], [4.834, 8.659, 7.561], [3.55, 8.438, 5.268], [6.808, 0.272, 9.783], [1.484, 5.181, 6.957], [7.299, 7.582, 7.546], [2.085, 3.186, 11.697], [7.704, 9.502, 9.277], [9.012, 0.899, 12.56], [5.354, 0.035, 5.927], [3.949, 8.973, 12.253], [2.321, 7.546, 5.89], [2.653, 0.848, 21.183], [2.428, 2.231, 19.101], [3.642, 4.374, 24.681], [6.087, 7.869, 24.729], [7.514, 2.959, 19.238], [6.407, 6.117, 22.917], [7.524, 0.869, 23.197], [0.808, 2.567, 17.214], [3.686, 6.114, 22.72], [10.188, 6.567, 15.499], [2.599, 7.933, 21.148], [8.94, 9.616, 22.72], [7.524, 4.368, 23.203], [8.894, 7.869, 24.678], [3.641, 0.87, 24.672], [2.275, 7.866, 23.198], [6.082, 0.864, 24.722], [1.071, 3.902, 19.123], [4.96, 5.682, 18.982], [7.768, 1.41, 17.012], [8.705, 9.436, 20.366], [10.418, 2.149, 19.489], [8.888, 0.871, 24.673], [2.435, 9.599, 19.177], [3.719, 6.361, 17.276], [10.188, 6.117, 24.306], [0.106, 7.401, 20.514], [2.275, 4.368, 23.203], [4.94, 9.615, 24.3], [6.406, 2.619, 22.914], [1.16, 9.618, 22.919], [9.449, 6.768, 17.297], [0.585, 7.972, 17.945], [6.086, 4.364, 24.732], [9.856, 0.603, 14.879], [8.934, 2.622, 22.72], [4.938, 6.115, 24.308], [2.272, 0.869, 23.201], [3.685, 2.625, 22.722], [9.001, 6.067, 20.464], [7.527, 7.866, 23.202], [3.757, 2.508, 20.555], [1.156, 6.116, 22.911], [0.087, 9.878, 19.84], [7.447, 6.79, 16.768], [4.578, 9.997, 15.278], [8.941, 2.766, 20.654], [8.892, 4.374, 24.678], [3.688, 9.614, 22.716], [1.155, 2.617, 22.911], [5.074, 0.794, 20.344], [5.172, 3.02, 19.043], [1.589, 4.317, 14.921], [5.16, 4.413, 21.099], [1.06, 0.706, 18.532], [7.046, 9.721, 19.054], [10.187, 9.616, 24.308], [3.772, 6.242, 20.593], [0.837, 7.865, 24.728], [0.831, 0.869, 24.73], [4.937, 2.617, 24.307], [7.713, 4.416, 21.138], [0.835, 4.365, 24.728], [10.256, 4.386, 20.713], [3.644, 7.868, 24.671], [3.813, 9.666, 20.655], [10.186, 2.618, 24.305], [6.447, 7.646, 18.786], [7.998, 0.871, 20.859], [6.486, 1.2, 18.888], [6.411, 9.616, 22.909], [8.934, 6.119, 22.72], [6.069, 9.349, 14.672], [5.012, 7.894, 17.466], [1.267, 8.124, 19.456], [7.32, 5.757, 19.235], [4.973, 5.424, 16.059], [2.442, 6.979, 15.924], [7.502, 9.661, 15.592], [8.789, 0.337, 16.224], [9.88, 10.385, 17.401], [2.06, 3.381, 16.298], [6.171, 4.359, 19.736], [5.036, 7.968, 20.315], [2.505, 6.733, 19.049], [6.41, 6.164, 15.478], [8.645, 7.841, 18.849], [2.476, 4.558, 17.58], [3.422, 2.325, 15.792], [2.347, 0.191, 16.894], [10.076, 5.316, 18.434], [1.477, 6.631, 13.474], [3.81, 0.72, 16.347], [4.962, 0.799, 17.562], [7.802, 7.772, 21.124], [2.56, 4.36, 20.714], [5.998, 7.658, 14.5], [1.297, 6.114, 14.933], [7.262, 5.016, 14.545]]}, "structure_after_r2SCAN": {"cell_angstrom": [10.5, 10.5, 30.0], "elements": "Si Si O O Si O O Si O Si Si Si O O O O Si Si O O O O Si O O O O O Si O Si O O O O O Si O Si O Si O O O O O O O O O Si O Si Si Si Si O Si O O O O O Si Si O O O O O O Si O O O O O O Hf O O O O O Hf O O Hf O Hf O O Hf O O O Hf Hf O Hf Hf O O Hf O O O O Hf Hf O Hf Hf Hf O O O O Hf O O O O O O O Hf O Hf Hf O O Hf O O O O Hf Hf Hf O Hf O O V O V O O O O V O Ge V O O Ge O O O O O O V O O O O V O", "tags": "100111101110010111010010101001011010100111000111111010001110000100111010112212212112222221111121121222211212222121211112221111112122212121211122111111111111111111111111111", "positions_angstrom": [[7.296, 4.517, 12.961], [10.06, 7.42, 6.366], [2.42, 7.739, 7.505], [3.75, 8.11, 9.802], [10.344, 0.419, 13.317], [0.707, 3.57, 9.452], [6.294, 5.662, 10.059], [6.4, 3.985, 6.913], [5.507, 10.372, 10.671], [2.346, 1.569, 12.056], [8.449, 2.241, 11.695], [7.18, 6.887, 6.06], [9.618, 8.591, 7.418], [3.871, 1.083, 12.501], [2.889, 2.609, 8.429], [0.565, 9.455, 9.95], [0.671, 3.663, 11.055], [7.593, 4.742, 9.634], [6.654, 5.325, 5.97], [0.308, 5.172, 11.486], [2.307, 5.9, 5.709], [6.117, 7.909, 5.329], [5.084, 5.197, 11.027], [0.992, 3.598, 6.903], [4.193, 4.208, 10.085], [8.722, 7.001, 5.5], [9.722, 7.594, 11.312], [6.251, 1.048, 8.477], [8.091, 9.01, 7.783], [5.771, 4.611, 12.384], [3.432, 8.661, 8.355], [2.117, 0.782, 10.664], [1.293, 1.187, 13.256], [0.709, 1.144, 8.35], [7.774, 3.545, 10.672], [4.889, 4.062, 7.482], [9.442, 6.018, 11.238], [2.571, 5.163, 8.183], [4.986, 8.916, 5.954], [1.813, 7.758, 11.486], [1.528, 0.104, 9.307], [0.238, 9.464, 12.72], [0.806, 8.001, 5.462], [0.138, 6.085, 7.127], [6.625, 2.439, 6.332], [6.061, 10.054, 13.22], [7.741, 1.153, 10.7], [8.327, 5.634, 12.364], [10.022, 2.654, 11.479], [8.881, 5.718, 9.755], [3.395, 7.749, 11.316], [2.778, 10.134, 8.348], [0.455, 8.61, 11.354], [1.266, 2.675, 8.238], [3.678, 4.028, 8.549], [6.469, 0.862, 6.852], [4.117, 6.358, 11.622], [4.801, 10.3, 12.096], [7.783, 2.987, 13.028], [7.447, 4.266, 8.112], [7.717, 10.283, 6.796], [4.834, 8.659, 7.561], [3.55, 8.438, 5.268], [6.825, 0.272, 9.78], [1.484, 5.181, 6.957], [7.299, 7.582, 7.546], [2.072, 3.142, 11.754], [7.698, 9.489, 9.28], [8.993, 0.91, 12.696], [5.354, 0.035, 5.927], [3.977, 8.93, 12.28], [2.321, 7.546, 5.89], [2.692, 0.424, 21.359], [2.48, 1.807, 19.263], [3.696, 3.946, 24.86], [6.141, 7.441, 24.908], [7.554, 2.541, 19.426], [6.461, 5.689, 23.096], [7.578, 0.441, 23.376], [0.834, 2.195, 17.388], [3.74, 5.686, 22.9], [10.229, 6.195, 15.679], [2.629, 7.525, 21.326], [8.995, 9.188, 22.899], [7.579, 3.94, 23.382], [8.949, 7.441, 24.857], [3.695, 0.442, 24.851], [2.33, 7.438, 23.378], [6.136, 0.436, 24.901], [1.109, 3.489, 19.296], [4.997, 5.27, 19.161], [7.823, 1.047, 17.198], [8.742, 9.005, 20.546], [10.476, 1.721, 19.677], [8.943, 0.443, 24.852], [2.472, 9.183, 19.336], [3.739, 5.997, 17.434], [10.243, 5.688, 24.485], [0.146, 6.999, 20.711], [2.33, 3.94, 23.382], [4.994, 9.187, 24.48], [6.46, 2.191, 23.094], [1.215, 9.189, 23.098], [9.467, 6.367, 17.464], [0.614, 7.537, 18.117], [6.14, 3.936, 24.912], [9.897, 0.427, 14.97], [8.988, 2.194, 22.9], [4.992, 5.687, 24.488], [2.326, 0.441, 23.38], [3.739, 2.197, 22.901], [9.048, 5.655, 20.613], [7.581, 7.438, 23.382], [3.797, 2.077, 20.718], [1.211, 5.688, 23.091], [0.109, 9.447, 19.959], [7.446, 6.526, 16.928], [4.65, 9.792, 15.376], [8.991, 2.332, 20.828], [8.947, 3.946, 24.858], [3.743, 9.186, 22.895], [1.21, 2.189, 23.09], [5.111, 0.369, 20.503], [5.212, 2.611, 19.23], [1.615, 3.979, 15.09], [5.216, 4.007, 21.284], [1.105, 0.288, 18.682], [7.093, 9.308, 19.233], [10.242, 9.188, 24.487], [3.815, 5.836, 20.763], [0.891, 7.437, 24.908], [0.886, 0.441, 24.909], [4.992, 2.189, 24.487], [7.746, 3.999, 21.305], [0.89, 3.937, 24.908], [10.288, 3.965, 20.881], [3.699, 7.44, 24.85], [3.847, 9.246, 20.828], [10.241, 2.19, 24.485], [6.469, 7.249, 18.952], [8.065, 0.443, 21.059], [6.521, 0.79, 19.032], [6.466, 9.188, 23.088], [8.989, 5.691, 22.899], [6.123, 9.18, 14.69], [4.986, 7.544, 17.713], [1.294, 7.713, 19.625], [7.361, 5.329, 19.379], [5.027, 5.176, 16.178], [2.472, 6.611, 16.075], [7.563, 9.455, 15.604], [8.871, 0.067, 16.316], [9.963, 10.015, 17.46], [2.064, 3.034, 16.463], [6.234, 3.945, 19.925], [5.076, 7.55, 20.518], [2.552, 6.343, 19.227], [6.424, 5.98, 15.582], [8.696, 7.404, 19.054], [2.5, 4.182, 17.762], [3.47, 2.011, 16.012], [2.384, -0.18, 17.034], [10.1, 4.915, 18.605], [1.502, 6.311, 13.603], [3.843, 0.394, 16.517], [4.985, 0.417, 17.749], [7.846, 7.343, 21.306], [2.604, 3.938, 20.887], [5.982, 7.484, 14.617], [1.327, 5.777, 15.058], [7.29, 4.938, 14.562]]}, "run_times": ["melt and quench of 2 cells with the learned potential PET-MAD, 64 runs (171 atoms): 2,425 to 5,981 s each on 4 vCPUs (AMD EPYC, Intel Xeon).", "r²SCAN relaxation, 128 runs (171 atoms): 120 to 1,253 s each on 16 vCPUs (AMD EPYC, Intel Xeon).", "HSE06 single point, 4 runs (171 atoms): 640 to 1,909 s each on 16 vCPUs (AMD EPYC, Intel Xeon)."]}